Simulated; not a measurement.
{"formula": "Ni", "space_group": "Fm-3m", "property": "magnetic moments under pressure", "method": {"name": "r²SCAN, from cells of slightly less and more volume with the shape and atoms relaxed, at 0 K", "program": "dft", "known_error": "In our tests of r²SCAN on three strongly magnetic metals, the net moment's fall with pressure was within 12% of the measured one in two of them, but three times too small in YFe₂, and in 29 crystals whose d ln m/d ln V was 1 or more, another meta-GGA found no magnetic order in half, and typically differed by a factor of two in the rest."}, "notes": ["The remaining notes are on the crystal's structure and ground state.", "r²SCAN can give a metal moments that are too large, or that the real one lacks, and can choose the wrong order."], "caution": "The crystal's structure or ground state is in some doubt; see the notes after the results.", "values": {"log_moment_slope_with_log_volume": 0.66, "hydrostatic_bulk_modulus_GPa": 220}, "measured": ["The measured bulk modulus is 187.6 GPa, extrapolated to 0 K (quoted by Li et al., arXiv:2102.01972, 2021).", "Crystals usually soften as they warm, so a modulus that is measured at room temperature tends to lie below the true one at 0 K.", "Measured: bulk modulus 186 GPa (300 K).", "Measured: bulk modulus 186 GPa (fcc).", "Measured: bulk modulus 176 GPa (polycrystal, annealed, commercial purity)."], "structure": {"cell": {"a": 3.478}, "sites": [["Ni", "4a", 0, 0, 0]], "relaxed_in": "r²SCAN", "starting_structure": "a measured one from the Crystallography Open Database"}, "ground_state": {"method": "r²SCAN", "program": "dft", "energy_above_hull_meV_per_atom": 0, "magnetic_order": "ferromagnetic"}, "notes_on_the_results": {"notes": ["With 2% less and more volume (steps of 0.02 in ln V), and the shape and atoms relaxed, in the same magnetic order, the pressure changes by +4.61 and −4.19 GPa, which is a bulk modulus of 220 GPa.", "The integral of the spin density's size, which is 0.91 μB per atom, changes by −1.37% when squeezed and by +1.26% when stretched, so d ln m/d ln V is 0.66. The net moment changes by −0.008 and +0.007 μB per formula unit.", "The remaining notes are on the crystal's structure and ground state.", "Only estimates put some other structures of this formula higher, so one may still be lower. They rest partly on a stored DFT result in the DFT code's r²SCAN, and partly on a structure that a learned potential relaxed, and DFT didn't."]}, "run_times": {"this_property": ["r²SCAN relaxation in a fixed cell, 3 runs (1 atom, 27×27×27 k-mesh, spin-polarised, 1 step): 8 to 10 s each on 4 vCPUs (AMD EPYC), summing to 27 s."]}}